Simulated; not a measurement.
{"formula": "Rb3Np3ZrS8", "space_group": "R-3m", "property": "Bader charges", "method": {"name": "r²SCAN+rVV10, with Bader's analysis of the density", "program": "our DFT code", "known_error": "In our tests on over 100 crystals, our DFT code's and VASP's mean charges of an element differed by 0.01 e in the median, and by about 0.3 e at most, in perchlorates, where our DFT code's match a calculation with all the electrons."}, "notes": ["A Bader charge is not an oxidation state: in a salt it's usually smaller, and in an alloy it also counts how the atoms share the space.", "Our own script averages the atoms' charges, and gives any maximum of the density on a bond between two like atoms of a non-metal or metalloid to those atoms.", "The values leave out spin–orbit coupling.", "The remaining notes are on the crystal's structure and ground state.", "A partly filled 5f shell has several states in r²SCAN, and a calculation can end in one that is up to 0.1 eV per atom above the lowest, with another gap and another ranking of the magnetic orders.", "The ground state's moments on neptunium are the spins alone, without the orbital moments that spin–orbit coupling brings. The real moments on neptunium, and their order, may be quite different, or they may vanish.", "r²SCAN puts the filled 5f levels of neptunium too high and the empty ones too low, so the real gap may be much wider than r²SCAN's.", "With spin–orbit coupling a gap in r²SCAN+rVV10 is usually too narrow, so it needn't be nearer the real one than the gap without.", "r²SCAN+rVV10 can choose the wrong magnetic order, or give one to a crystal that really has none."], "caution": "The crystal's structure or ground state is in some doubt; see the notes after the results.", "values": {"mean_charges_e": {"Rb": 0.81, "Np": 1.88, "Zr": 2.19, "S": -1.28}, "mean_basin_volumes_Å3": {"Rb": 28.0, "Np": 21.2, "Zr": 13.0, "S": 32.5}}, "structure": {"cell": {"a": 8.099, "c": 23.141}, "sites": [["Rb", "9d", 0.5, 0, 0.5], ["Np", "9e", 0.5, 0, 0], ["Zr", "3a", 0, 0, 0], ["S", "6c", 0, 0, 0.2678], ["S", "18h", 0.1555, 0.8445, 0.062]], "relaxed_in": "r²SCAN+rVV10", "starting_structure": "a calculated one from the Alexandria database"}, "ground_state": {"method": "r²SCAN+rVV10", "program": "our DFT code", "energy_above_hull_meV_per_atom": 12, "magnetic_order": "ferromagnetic", "kind_of_order_is_decided_in_this_method": false}, "notes_on_the_results": {"notes": ["The basins leave out 4% of the cell, where the density is under 0.001 electrons per bohr³.", "The remaining notes are on the crystal's structure and ground state.", "The magnetic order is undecided, since the lowest states are too close to rank with confidence.", "The gap depends on the order: in r²SCAN+rVV10 and on the same k-points, another state, with opposed spins and no net moment, has a gap that is 0.09 eV wider."]}, "run_times": {"this_property": ["Our DFT code, r²SCAN+rVV10 single point with Bader charges (15 atoms, 100 k-points, spin-polarised): 92 s on 16 vCPUs (Intel Xeon)."]}}